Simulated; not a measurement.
{"pair": "I–Tl", "atomic_numbers": [53, 81], "series": ["Short-range repulsion between I and another atom", "Short-range repulsion between Tl and another atom"], "about": "The energy of two neutral atoms as they're pushed together, over that of the separate atoms in the same method. It sets how an ion scatters and slows in plasma etching, sputtering and implantation. Each value is that of the lowest electronic state found with the nuclei at rest. A real collision can be too fast to stay in that state, and can eject electrons, and in a solid the neighbours change the last few eV.", "method": "All-electron calculations in PySCF, spin-unrestricted, with scalar relativity (spin-free X2C), Gaussian nuclei, density fitting and no spin–orbit coupling. The basis is Dyall's uncontracted all-electron triple-zeta one, to which we added even-tempered diffuse functions, and d and f functions in its gaps. It has no counterpoise correction. Of the functionals, r²SCAN is the main one, and only ωB97M-V has a term for dispersion.", "search": "At each distance r²SCAN searched the spins and the numbers of filled σ, π, δ and φ orbitals, in the like double-zeta basis, with real orbitals and the symmetry C2v. It moved one electron at a time, tried the neighbouring distances' configurations and orbitals, and tried opposite spins on the two atoms. The other methods ranked up to twelve of its configurations within 2 eV of its lowest, in that basis. Its own lowest few and each of theirs were then run in the triple-zeta basis, where each method gives its lowest. They all start from r²SCAN's orbitals, so they can miss a state that it puts higher or lacks, as where Hartree–Fock would part the two spins further, or slide into another of the same symmetry. No solution's stability was tested, so one may be a saddle point, and too high. For each free atom, up to eight within 2 eV were run in every method. A d-block atom was also run from every high-spin filling of its s and d orbitals, and of their hybrids. Under about 100 eV, Hartree–Fock then made a like search of its own for the pair, and gives the lower of its two results. MP2 and CCSD(T) weren't run on that search's states.", "correlated_methods": "CCSD(T) is unrestricted MP2 in the triple-zeta basis, plus the difference between CCSD(T) and MP2 in the double-zeta one, without its highest empty orbitals. For the pair it's the lowest over the configurations that are lowest in r²SCAN, ωB97M-V or MP2. A run with an amplitude over 0.6 has broken down, and isn't counted, for the pair or for an atom. CCSD(T) also needs the same Hartree–Fock determinant in both bases. So under 100 eV it isn't given where a jump in the difference between their MP2 correlation energies suggests otherwise, as at about 0.2% of points. MP2 and CCSD(T) correlate the outer 20 of the 134 electrons, and are given only at distances where a gap still lies between those and the rest. In MP2 tests of four heavy pairs that freeze shallow shells, that raised the repulsion by up to 4% at 20 to 110 eV, and by up to 16% at a few eV.", "formulas": "ZBL, Kr–C and Molière aren't calculations of this pair. They're the general screened Coulomb formulas that simulators of sputtering and implantation use, with the last two on Firsov's screening length, as in SDTrimSP's manual (Mutzke et al., report IPP 2019-02).", "numerical_checks": "A sample of 89 pairs was searched again, about twice as widely. Atoms with open d shells are the hardest to search, and there is one such atom in 39 of those pairs, and two in 14. Of the sample's 1845 distances, the second search was over 0.05 eV lower at 5 (at worst by 0.08 eV, for Mg–La at 2.2 Å, or 4% of its energy of 2.11 eV), and the first at 4 (at worst by 0.12 eV, for Br–Zr at 2 Å, or 7.1% of its energy of -1.67 eV). At 24 test geometries of 12 pairs, a much finer grid, exact integrals on the same density, and dropping fewer nearly dependent functions each moved r²SCAN's repulsion by at most 0.004 eV, and at most 0.7%.", "lab_check": "This sort of pair hasn't been checked against measurements, which we have only for pairs of noble gases. Pairs of noble gases missed our check against 26 curves of 14 pairs, which were fitted to the scattering of fast beams between 1954 and 1974, and mostly come from one review (Leonas, Sov. Phys. Usp. 15, 266 (1973)). At the middles of those curves, from 0.4 to 78 eV, r²SCAN's closest approach is off by a mean 5.4% (the mark was 5%, the signed mean is +3.7% and the worst 13%), CCSD(T)'s by 5.4% and the ZBL formula's by 9.7%. In its changes between pairs, of a mean 0.61 Å, r²SCAN is off by 21% (the mark was a third), with the right sign in 219 of the 222 over 0.1 Å.", "doubts": ["All the methods lack spin–orbit coupling, which is strong in Tl. In rough tests of six pairs with W, Pt, Pb or Bi (smeared r²SCAN without spin, in the double-zeta basis), it raised the repulsion by 8 to 48% at 2 to 5 eV, and moved it by up to 5% near 35 eV, and by at most 0.6% over 200 eV. So the last few eV are probably too low, and the free atom's spin needn't be the real one's."], "free_atoms_in_r²SCAN": {"I": {"spin": 1, "highest_filled_level_eV": -7.0}, "Tl": {"spin": 1, "highest_filled_level_eV": -2.89}}, "energies_eV": [{"distance_Å": 0.4, "r²SCAN": 9118.9, "LDA": 9095.4, "PBE0": 9113.2, "ωB97M-V": 9118.4, "Hartree–Fock": 9131.2, "ZBL": 10071.1, "Kr–C": 8654.0, "Molière": 10555.0}, {"distance_Å": 0.45, "r²SCAN": 6404.9, "LDA": 6385.0, "PBE0": 6400.9, "ωB97M-V": 6405.4, "Hartree–Fock": 6418.3, "MP2": 6414.5, "CCSD(T)": 6415.4, "ZBL": 7080.5, "Kr–C": 6000.1, "Molière": 7598.9}, {"distance_Å": 0.5, "r²SCAN": 4658.7, "LDA": 4641.2, "PBE0": 4655.8, "ωB97M-V": 4659.8, "Hartree–Fock": 4674.0, "MP2": 4669.5, "CCSD(T)": 4670.5, "ZBL": 5092.8, "Kr–C": 4255.4, "Molière": 5552.2}, {"distance_Å": 0.6, "r²SCAN": 2622.9, "LDA": 2608.1, "PBE0": 2621.3, "ωB97M-V": 2625.1, "Hartree–Fock": 2641.8, "MP2": 2634.9, "CCSD(T)": 2636.7, "ZBL": 2777.6, "Kr–C": 2257.7, "Molière": 3059.4}, {"distance_Å": 0.7, "r²SCAN": 1527.6, "LDA": 1516.1, "PBE0": 1527.1, "ωB97M-V": 1530.2, "Hartree–Fock": 1545.5, "MP2": 1536.1, "CCSD(T)": 1538.7, "ZBL": 1597.3, "Kr–C": 1262.9, "Molière": 1736.9}, {"distance_Å": 0.8, "r²SCAN": 930.7, "LDA": 921.4, "PBE0": 930.2, "ωB97M-V": 932.8, "Hartree–Fock": 944.0, "MP2": 938.0, "CCSD(T)": 939.6, "ZBL": 955.8, "Kr–C": 733.3, "Molière": 1007.0}, {"distance_Å": 0.9, "r²SCAN": 587.2, "LDA": 578.9, "PBE0": 586.6, "ωB97M-V": 588.6, "Hartree–Fock": 598.8, "MP2": 592.9, "CCSD(T)": 594.5, "ZBL": 590.4, "Kr–C": 437.3, "Molière": 593.3}, {"distance_Å": 1.0, "r²SCAN": 372.7, "LDA": 366.3, "PBE0": 372.1, "ωB97M-V": 373.4, "Hartree–Fock": 381.0, "MP2": 376.6, "CCSD(T)": 377.6, "ZBL": 374.7, "Kr–C": 265.8, "Molière": 353.9}, {"distance_Å": 1.1, "r²SCAN": 238.6, "LDA": 233.7, "PBE0": 238.0, "ωB97M-V": 239.0, "Hartree–Fock": 244.4, "MP2": 241.1, "CCSD(T)": 241.9, "ZBL": 243.6, "Kr–C": 163.9, "Molière": 213.2}, {"distance_Å": 1.2, "r²SCAN": 154.6, "LDA": 150.7, "PBE0": 154.1, "ωB97M-V": 154.8, "Hartree–Fock": 158.8, "MP2": 156.1, "CCSD(T)": 156.8, "ZBL": 161.8, "Kr–C": 102.2, "Molière": 129.5}, {"distance_Å": 1.3, "r²SCAN": 101.4, "LDA": 98.25, "PBE0": 101.1, "ωB97M-V": 101.5, "Hartree–Fock": 104.7, "MP2": 102.3, "CCSD(T)": 102.9, "ZBL": 109.5, "Kr–C": 64.28, "Molière": 79.25}, {"distance_Å": 1.4, "r²SCAN": 67.1, "LDA": 64.49, "PBE0": 66.87, "ωB97M-V": 67.21, "Hartree–Fock": 69.92, "MP2": 67.62, "CCSD(T)": 68.18, "ZBL": 75.47, "Kr–C": 40.7, "Molière": 48.77}, {"distance_Å": 1.5, "r²SCAN": 44.55, "LDA": 42.32, "PBE0": 44.39, "ωB97M-V": 44.65, "Hartree–Fock": 47.05, "MP2": 44.84, "CCSD(T)": 45.36, "ZBL": 52.83, "Kr–C": 25.92, "Molière": 30.17}, {"distance_Å": 1.6, "r²SCAN": 29.41, "LDA": 27.48, "PBE0": 29.3, "ωB97M-V": 29.51, "Hartree–Fock": 31.69, "MP2": 29.58, "CCSD(T)": 30.07, "ZBL": 37.51, "Kr–C": 16.59, "Molière": 18.75}, {"distance_Å": 1.8, "r²SCAN": 11.96, "LDA": 10.46, "PBE0": 11.91, "ωB97M-V": 12.04, "Hartree–Fock": 13.89, "MP2": 12.01, "CCSD(T)": 12.42, "ZBL": 19.6, "Kr–C": 6.877, "Molière": 7.32}, {"distance_Å": 2.0, "r²SCAN": 3.519, "LDA": 2.338, "PBE0": 3.505, "ωB97M-V": 3.607, "Hartree–Fock": 5.183, "MP2": 3.545, "CCSD(T)": 3.879, "ZBL": 10.63, "Kr–C": 2.887, "Molière": 2.894}, {"distance_Å": 2.2, "r²SCAN": -0.6, "LDA": -1.551, "PBE0": -0.588, "ωB97M-V": -0.498, "Hartree–Fock": 0.864, "MP2": -0.573, "CCSD(T)": -0.307, "ZBL": 5.936, "Kr–C": 1.225, "Molière": 1.156}, {"distance_Å": 2.4, "r²SCAN": -2.552, "LDA": -3.339, "PBE0": -2.523, "ωB97M-V": -2.429, "Hartree–Fock": -1.23, "MP2": -2.519, "CCSD(T)": -2.303, "ZBL": 3.384, "Kr–C": 0.524, "Molière": 0.465}], "closest_approach": {"about": "The turning point of a head-on collision with that energy in the centre-of-mass frame, by interpolating each method's energies.", "values": [{"energy_eV": 1, "distance_Å": {"r²SCAN": 2.104, "LDA": 2.054, "PBE0": 2.104, "ωB97M-V": 2.109, "Hartree–Fock": 2.191, "MP2": 2.105, "CCSD(T)": 2.12, "ZBL": 2.852, "Kr–C": 2.248, "Molière": 2.232}, "formulas'_errors_in_%_of_r²SCAN's_distance": {"ZBL": 35.5, "Kr–C": 6.8, "Molière": 6.1}, "of_the_methods_but_Hartree–Fock": {"spread_in_%_of_r²SCAN's_distance": 3.2, "against_ZBL": "all stop the atoms closer together"}}, {"energy_eV": 3, "distance_Å": {"r²SCAN": 2.019, "LDA": 1.977, "PBE0": 2.018, "ωB97M-V": 2.022, "Hartree–Fock": 2.084, "MP2": 2.02, "CCSD(T)": 2.032, "ZBL": 2.444, "Kr–C": 1.991, "Molière": 1.992}, "formulas'_errors_in_%_of_r²SCAN's_distance": {"ZBL": 21.1, "Kr–C": -1.4, "Molière": -1.3}, "of_the_methods_but_Hartree–Fock": {"spread_in_%_of_r²SCAN's_distance": 2.7, "against_ZBL": "all stop the atoms closer together"}}, {"energy_eV": 10, "distance_Å": {"r²SCAN": 1.835, "LDA": 1.808, "PBE0": 1.834, "ωB97M-V": 1.837, "Hartree–Fock": 1.873, "MP2": 1.836, "CCSD(T)": 1.844, "ZBL": 2.021, "Kr–C": 1.715, "Molière": 1.733}, "formulas'_errors_in_%_of_r²SCAN's_distance": {"ZBL": 10.1, "Kr–C": -6.6, "Molière": -5.6}, "of_the_methods_but_Hartree–Fock": {"spread_in_%_of_r²SCAN's_distance": 1.9, "against_ZBL": "all stop the atoms closer together"}}, {"energy_eV": 30, "distance_Å": {"r²SCAN": 1.595, "LDA": 1.58, "PBE0": 1.594, "ωB97M-V": 1.596, "Hartree–Fock": 1.614, "MP2": 1.597, "CCSD(T)": 1.601, "ZBL": 1.667, "Kr–C": 1.468, "Molière": 1.501}, "formulas'_errors_in_%_of_r²SCAN's_distance": {"ZBL": 4.5, "Kr–C": -8.0, "Molière": -5.9}, "of_the_methods_but_Hartree–Fock": {"spread_in_%_of_r²SCAN's_distance": 1.3, "against_ZBL": "all stop the atoms closer together"}}, {"energy_eV": 100, "distance_Å": {"r²SCAN": 1.303, "LDA": 1.296, "PBE0": 1.303, "ωB97M-V": 1.304, "Hartree–Fock": 1.311, "MP2": 1.305, "CCSD(T)": 1.307, "ZBL": 1.324, "Kr–C": 1.205, "Molière": 1.253}, "formulas'_errors_in_%_of_r²SCAN's_distance": {"ZBL": 1.6, "Kr–C": -7.6, "Molière": -3.9}, "of_the_methods_but_Hartree–Fock": {"spread_in_%_of_r²SCAN's_distance": 0.8, "against_ZBL": "all stop the atoms closer together"}}, {"energy_eV": 300, "distance_Å": {"r²SCAN": 1.048, "LDA": 1.044, "PBE0": 1.048, "ωB97M-V": 1.049, "Hartree–Fock": 1.054, "MP2": 1.051, "CCSD(T)": 1.051, "ZBL": 1.051, "Kr–C": 0.975, "Molière": 1.032}, "formulas'_errors_in_%_of_r²SCAN's_distance": {"ZBL": 0.2, "Kr–C": -7.0, "Molière": -1.5}, "of_the_methods_but_Hartree–Fock": {"spread_in_%_of_r²SCAN's_distance": 0.7, "against_ZBL": "they disagree on the sign"}}, {"energy_eV": 1000, "distance_Å": {"r²SCAN": 0.785, "LDA": 0.783, "PBE0": 0.785, "ωB97M-V": 0.785, "Hartree–Fock": 0.788, "MP2": 0.787, "CCSD(T)": 0.787, "ZBL": 0.791, "Kr–C": 0.742, "Molière": 0.801}, "formulas'_errors_in_%_of_r²SCAN's_distance": {"ZBL": 0.8, "Kr–C": -5.4, "Molière": 2.1}, "of_the_methods_but_Hartree–Fock": {"spread_in_%_of_r²SCAN's_distance": 0.5, "against_ZBL": "all stop the atoms closer together"}}, {"energy_eV": 3000, "distance_Å": {"r²SCAN": 0.576, "LDA": 0.575, "PBE0": 0.576, "ωB97M-V": 0.576, "Hartree–Fock": 0.577, "MP2": 0.577, "CCSD(T)": 0.577, "ZBL": 0.587, "Kr–C": 0.554, "Molière": 0.603}, "formulas'_errors_in_%_of_r²SCAN's_distance": {"ZBL": 1.9, "Kr–C": -3.8, "Molière": 4.8}, "of_the_methods_but_Hartree–Fock": {"spread_in_%_of_r²SCAN's_distance": 0.3, "against_ZBL": "all stop the atoms closer together"}}]}, "momentum_transfer_cross_section": {"about": "The classical scattering integral of 1 − cos θ over the impact area, at that energy in the centre-of-mass frame, by our own quadrature. A calculated curve counts only where it's positive, so the pair's attraction is left out. The nuclear stopping is the energy that the moving atom loses to one at rest, integrated over the impact area, and so is that area times half its loss in a head-on collision. It's for the elements' mean masses, and leaves out electronic stopping.", "values": [{"energy_eV": 100, "area_Å²": {"r²SCAN": 6.1, "LDA": 6.02, "PBE0": 6.09, "ωB97M-V": 6.1, "Hartree–Fock": 6.18, "MP2": 6.11, "CCSD(T)": 6.13, "ZBL": 6.3, "Kr–C": 5.12, "Molière": 5.47}, "formulas'_errors_in_%_of_r²SCAN's_area": {"ZBL": 3.4, "Kr–C": -15.9, "Molière": -10.2}, "nuclear_stopping": {"I on Tl": {"energy_in_the_laboratory_eV": 162, "eV_Å²": {"r²SCAN": 467.0, "ZBL": 483.0}}, "Tl on I": {"energy_in_the_laboratory_eV": 261, "eV_Å²": {"r²SCAN": 752.0, "ZBL": 778.0}}}}, {"energy_eV": 300, "area_Å²": {"r²SCAN": 4.01, "LDA": 3.98, "PBE0": 4.01, "ωB97M-V": 4.01, "Hartree–Fock": 4.05, "MP2": 4.03, "CCSD(T)": 4.03, "ZBL": 4.04, "Kr–C": 3.44, "Molière": 3.8}, "formulas'_errors_in_%_of_r²SCAN's_area": {"ZBL": 0.6, "Kr–C": -14.2, "Molière": -5.2}, "nuclear_stopping": {"I on Tl": {"energy_in_the_laboratory_eV": 486, "eV_Å²": {"r²SCAN": 922.0, "ZBL": 927.0}}, "Tl on I": {"energy_in_the_laboratory_eV": 783, "eV_Å²": {"r²SCAN": 1480.0, "ZBL": 1490.0}}}}, {"energy_eV": 1000, "area_Å²": {"r²SCAN": 2.34, "LDA": 2.33, "PBE0": 2.34, "ωB97M-V": 2.35, "Hartree–Fock": 2.36, "MP2": 2.35, "CCSD(T)": 2.36, "ZBL": 2.35, "Kr–C": 2.06, "Molière": 2.37}, "formulas'_errors_in_%_of_r²SCAN's_area": {"ZBL": 0.1, "Kr–C": -12.1, "Molière": 1.1}, "nuclear_stopping": {"I on Tl": {"energy_in_the_laboratory_eV": 1621, "eV_Å²": {"r²SCAN": 1800.0, "ZBL": 1800.0}}, "Tl on I": {"energy_in_the_laboratory_eV": 2611, "eV_Å²": {"r²SCAN": 2890.0, "ZBL": 2890.0}}}}, {"energy_eV": 3000, "area_Å²": {"r²SCAN": 1.3, "LDA": 1.3, "PBE0": 1.3, "ωB97M-V": 1.3, "Hartree–Fock": 1.31, "MP2": 1.31, "CCSD(T)": 1.31, "ZBL": 1.34, "Kr–C": 1.19, "Molière": 1.4}, "formulas'_errors_in_%_of_r²SCAN's_area": {"ZBL": 2.4, "Kr–C": -9.0, "Molière": 7.7}, "nuclear_stopping": {"I on Tl": {"energy_in_the_laboratory_eV": 4863, "eV_Å²": {"r²SCAN": 3000.0, "ZBL": 3070.0}}, "Tl on I": {"energy_in_the_laboratory_eV": 7832, "eV_Å²": {"r²SCAN": 4830.0, "ZBL": 4940.0}}}}]}, "electronic_states": {"about": "In r²SCAN. The screening is the energy as a share of the bare nuclei's repulsion. The spin is the excess of electrons with one spin over those with the other, or 2S. Where S² is well over S(S + 1), the determinant mixes several spin states, and its spin needn't be the true ground state's. Other methods' spins are given where their lowest configuration's differs. A dipole is positive if the second atom's end is. The next configuration's energy is over the lowest's, and is given only where one that was run lies within 1 eV. It has to differ in its numbers of σ, π, δ or φ electrons, or of doubly filled orbitals.", "values": [{"distance_Å": 0.4, "screening": 0.059, "electrons": "46 σ, 54 π, 26 δ, 8 φ", "spin": 4, "S²": 6.01, "highest_filled_level_eV": -4.69, "dipole_D": -2.12, "starts_tried": 16}, {"distance_Å": 0.45, "screening": 0.0466, "electrons": "46 σ, 54 π, 26 δ, 8 φ", "spin": 4, "S²": 6.01, "highest_filled_level_eV": -4.4, "dipole_D": -2.4, "spin_in_other_methods": {"LDA": 2}, "next_configuration_eV": 0.22, "starts_tried": 23}, {"distance_Å": 0.5, "screening": 0.0377, "electrons": "46 σ, 53 π, 27 δ, 8 φ", "spin": 2, "S²": 2.01, "highest_filled_level_eV": -4.07, "dipole_D": 0.19, "starts_tried": 21}, {"distance_Å": 0.6, "screening": 0.0255, "electrons": "46 σ, 54 π, 26 δ, 8 φ", "spin": 4, "S²": 6.01, "highest_filled_level_eV": -4.04, "dipole_D": -0.88, "next_configuration_eV": 0.49, "starts_tried": 29}, {"distance_Å": 0.7, "screening": 0.0173, "electrons": "46 σ, 56 π, 27 δ, 5 φ", "spin": 2, "S²": 2.0, "highest_filled_level_eV": -2.23, "dipole_D": -0.75, "spin_in_other_methods": {"MP2": 0, "CCSD(T)": 0}, "next_configuration_eV": 0.42, "starts_tried": 24}, {"distance_Å": 0.8, "screening": 0.012, "electrons": "47 σ, 57 π, 26 δ, 4 φ", "spin": 4, "S²": 6.01, "highest_filled_level_eV": -2.66, "dipole_D": 1.43, "spin_in_other_methods": {"LDA": 2}, "next_configuration_eV": 0.44, "starts_tried": 27}, {"distance_Å": 0.9, "screening": 0.00855, "electrons": "50 σ, 56 π, 24 δ, 4 φ", "spin": 0, "S²": 0.01, "highest_filled_level_eV": -2.98, "dipole_D": -0.04, "spin_in_other_methods": {"Hartree–Fock": 2, "MP2": 2, "CCSD(T)": 2}, "next_configuration_eV": 0.43, "starts_tried": 17}, {"distance_Å": 1.0, "screening": 0.00603, "electrons": "50 σ, 56 π, 24 δ, 4 φ", "spin": 0, "S²": 0.0, "highest_filled_level_eV": -2.89, "dipole_D": -1.56, "starts_tried": 14}, {"distance_Å": 1.1, "screening": 0.00425, "electrons": "50 σ, 56 π, 24 δ, 4 φ", "spin": 0, "S²": 0.0, "highest_filled_level_eV": -3.12, "dipole_D": -2.26, "starts_tried": 8}, {"distance_Å": 1.2, "screening": 0.003, "electrons": "50 σ, 56 π, 24 δ, 4 φ", "spin": 0, "S²": 0.0, "highest_filled_level_eV": -3.42, "dipole_D": -2.45, "starts_tried": 8}, {"distance_Å": 1.3, "screening": 0.00213, "electrons": "50 σ, 56 π, 24 δ, 4 φ", "spin": 0, "S²": 0.0, "highest_filled_level_eV": -3.69, "dipole_D": -2.41, "starts_tried": 8}, {"distance_Å": 1.4, "screening": 0.00152, "electrons": "50 σ, 56 π, 24 δ, 4 φ", "spin": 0, "S²": 0.0, "highest_filled_level_eV": -3.91, "dipole_D": -2.31, "starts_tried": 7}, {"distance_Å": 1.5, "screening": 0.00108, "electrons": "50 σ, 56 π, 24 δ, 4 φ", "spin": 0, "S²": 0.0, "highest_filled_level_eV": -4.1, "dipole_D": -2.19, "starts_tried": 7}, {"distance_Å": 1.6, "screening": 0.000761, "electrons": "50 σ, 56 π, 24 δ, 4 φ", "spin": 0, "S²": 0.0, "highest_filled_level_eV": -4.28, "dipole_D": -2.04, "starts_tried": 7}, {"distance_Å": 1.8, "screening": 0.000348, "electrons": "50 σ, 56 π, 24 δ, 4 φ", "spin": 0, "S²": 0.0, "highest_filled_level_eV": -4.66, "dipole_D": -1.58, "starts_tried": 7}, {"distance_Å": 2.0, "screening": 0.000114, "electrons": "50 σ, 56 π, 24 δ, 4 φ", "spin": 0, "S²": 0.0, "highest_filled_level_eV": -5.09, "dipole_D": -0.81, "starts_tried": 7}, {"distance_Å": 2.2, "screening": -2.14e-05, "electrons": "50 σ, 56 π, 24 δ, 4 φ", "spin": 0, "S²": 0.0, "highest_filled_level_eV": -5.54, "dipole_D": 0.25, "starts_tried": 6}, {"distance_Å": 2.4, "screening": -9.91e-05, "electrons": "50 σ, 56 π, 24 δ, 4 φ", "spin": 0, "S²": 0.0, "highest_filled_level_eV": -5.92, "dipole_D": 1.49, "starts_tried": 5}]}, "convergence_with_the_basis": [{"distance_Å": 0.6, "r²SCAN_eV": {"double_zeta": 2671.2, "triple_zeta": 2622.9, "quadruple_zeta": 2608.8}, "triple_over_quadruple_in_%": 0.5}, {"distance_Å": 1.1, "r²SCAN_eV": {"double_zeta": 242.7, "triple_zeta": 238.6, "quadruple_zeta": 237.6}, "triple_over_quadruple_in_%": 0.4}, {"distance_Å": 1.6, "r²SCAN_eV": {"double_zeta": 29.96, "triple_zeta": 29.41, "quadruple_zeta": 29.2}, "triple_over_quadruple_in_%": 0.7}, {"distance_Å": 2.0, "r²SCAN_eV": {"double_zeta": 3.595, "triple_zeta": 3.519, "quadruple_zeta": 3.463}, "triple_over_quadruple_in_%": 1.6}], "against_VASP": {"about": "How close VASP's PAW files can come. These are other runs than those above: r²SCAN without spin and with Fermi smearing of 0.3 eV, for the pair and its atoms, so that both codes treat spin and occupations alike. The values are free energies. VASP had its PBE-made files, a cubic box of 11 Å and the stated cutoff. Its error is against PySCF with all electrons, and includes those of its frozen cores, its overlapping spheres, its cutoff and its box, and that of PySCF's basis. The box's reached 3.5% in tests with Cs, at 3 eV. VASP's error is given as a percentage only where the all-electron repulsion is over 3 eV. A null is a run that didn't converge or finish, as VASP's may not where its spheres overlap far.", "values": [{"distance_Å": 1.1, "all_electrons_eV": 239.3, "VASP_eV": {"I and Tl at 400 eV": 95.83, "I and Tl_d at 400 eV": 136.2, "I_sv_GW and Tl_sv_GW at 900 eV": 239.7}, "error_in_%": {"I and Tl at 400 eV": -59.9, "I and Tl_d at 400 eV": -43.1, "I_sv_GW and Tl_sv_GW at 900 eV": 0.2}}, {"distance_Å": 1.2, "all_electrons_eV": 155.2, "VASP_eV": {"I and Tl at 400 eV": 81.45, "I and Tl_d at 400 eV": 103.6, "I_sv_GW and Tl_sv_GW at 900 eV": 155.8}, "error_in_%": {"I and Tl at 400 eV": -47.5, "I and Tl_d at 400 eV": -33.3, "I_sv_GW and Tl_sv_GW at 900 eV": 0.4}}, {"distance_Å": 1.3, "all_electrons_eV": 102.0, "VASP_eV": {"I and Tl at 400 eV": 68.16, "I and Tl_d at 400 eV": 78.57, "I_sv_GW and Tl_sv_GW at 900 eV": 103.2}, "error_in_%": {"I and Tl at 400 eV": -33.2, "I and Tl_d at 400 eV": -23.0, "I_sv_GW and Tl_sv_GW at 900 eV": 1.2}}, {"distance_Å": 1.4, "all_electrons_eV": 67.76, "VASP_eV": {"I and Tl at 400 eV": 55.6, "I and Tl_d at 400 eV": 58.28, "I_sv_GW and Tl_sv_GW at 900 eV": 68.93}, "error_in_%": {"I and Tl at 400 eV": -17.9, "I and Tl_d at 400 eV": -14.0, "I_sv_GW and Tl_sv_GW at 900 eV": 1.7}}, {"distance_Å": 1.5, "all_electrons_eV": 45.21, "VASP_eV": {"I and Tl at 400 eV": 43.75, "I and Tl_d at 400 eV": 41.73, "I_sv_GW and Tl_sv_GW at 900 eV": 45.87}, "error_in_%": {"I and Tl at 400 eV": -3.2, "I and Tl_d at 400 eV": -7.7, "I_sv_GW and Tl_sv_GW at 900 eV": 1.5}}, {"distance_Å": 1.6, "all_electrons_eV": 30.08, "VASP_eV": {"I and Tl at 400 eV": 32.85, "I and Tl_d at 400 eV": 28.84, "I_sv_GW and Tl_sv_GW at 900 eV": 30.31}, "error_in_%": {"I and Tl at 400 eV": 9.2, "I and Tl_d at 400 eV": -4.1, "I_sv_GW and Tl_sv_GW at 900 eV": 0.8}}, {"distance_Å": 1.8, "all_electrons_eV": 12.62, "VASP_eV": {"I and Tl at 400 eV": 15.76, "I and Tl_d at 400 eV": 12.43, "I_sv_GW and Tl_sv_GW at 900 eV": 12.6}, "error_in_%": {"I and Tl at 400 eV": 24.8, "I and Tl_d at 400 eV": -1.5, "I_sv_GW and Tl_sv_GW at 900 eV": -0.2}}, {"distance_Å": 2.0, "all_electrons_eV": 4.19, "VASP_eV": {"I and Tl at 400 eV": 5.843, "I and Tl_d at 400 eV": 4.132, "I_sv_GW and Tl_sv_GW at 900 eV": 4.156}, "error_in_%": {"I and Tl at 400 eV": 39.5, "I and Tl_d at 400 eV": -1.4, "I_sv_GW and Tl_sv_GW at 900 eV": -0.8}}, {"distance_Å": 2.2, "all_electrons_eV": 0.073, "VASP_eV": {"I and Tl at 400 eV": 0.831, "I and Tl_d at 400 eV": 0.05, "I_sv_GW and Tl_sv_GW at 900 eV": 0.055}}, {"distance_Å": 2.4, "all_electrons_eV": -1.878, "VASP_eV": {"I and Tl at 400 eV": -1.571, "I and Tl_d at 400 eV": -1.889, "I_sv_GW and Tl_sv_GW at 900 eV": -1.89}}]}, "run_times": ["a free atom's levels in PySCF, in r²SCAN and then Hartree–Fock, to choose its frozen core, 2 runs (1 atoms): 9 to 10 s each on 16 vCPUs (AMD EPYC).", "all-electron runs of a free atom in PySCF: a search of its configurations in r²SCAN, and then LDA, PBE0, ωB97M-V, Hartree–Fock, MP2 and CCSD(T), 2 runs (1 atoms): 36 to 54 s each on 16 vCPUs (AMD EPYC).", "all-electron runs of the pair at each distance in PySCF: a search of its configurations in r²SCAN, and then LDA, PBE0, ωB97M-V, Hartree–Fock, MP2 and CCSD(T) (2 atoms): 8,746 s on 32 vCPUs (AMD EPYC).", "a search of the pair's configurations, in all-electron Hartree–Fock in PySCF (2 atoms): 671 s on 32 vCPUs (Intel Xeon).", "all-electron r²SCAN single points without spin in PySCF, of the pair and its atoms (2 atoms): 367 s on 16 vCPUs (AMD EPYC)."]}